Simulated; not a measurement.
{"formula": "Cu2TiSn", "space_group": "Pmmn", "property": "Bader charges", "method": {"name": "r²SCAN, with Bader's analysis of the density", "program": "our DFT code", "known_error": "In our tests on over 100 crystals, our DFT code's and VASP's mean charges of an element differed by 0.01 e in the median, and by about 0.3 e at most, in perchlorates, where our DFT code's match a calculation with all the electrons."}, "notes": ["A Bader charge is not an oxidation state: in a salt it's usually smaller, and in an alloy it also counts how the atoms share the space.", "Our own script averages the atoms' charges, and gives any maximum of the density on a bond between two like atoms of a non-metal or metalloid to those atoms.", "Electrons between the atoms, as in an electride, count as an atom's unless the density has a maximum there.", "The values leave out spin–orbit coupling."], "structure": {"origin_choice": 2, "cell": {"a": 4.198, "b": 5.538, "c": 5.397}, "sites": [["Cu", "4e", 0.25, 0.5219, 0.1663], ["Ti", "2a", 0.25, 0.25, 0.6175], ["Sn", "2b", 0.25, 0.75, 0.7376]], "relaxed_in": "r²SCAN", "starting_structure": "a calculated one from the Alexandria database"}, "values": {"mean_charges_e": {"Cu": -0.44, "Ti": 1.33, "Sn": -0.44}, "mean_basin_volumes_Å3": {"Cu": 15.1, "Ti": 11.4, "Sn": 21.2}}, "ground_state": {"method": "r²SCAN", "program": "our DFT code", "energy_above_hull_meV_per_atom": 104, "magnetic_order": "none"}, "run_times": {"this_property": ["Our DFT code, r²SCAN single point with Bader charges (8 atoms, 756 k-points): 75 s on 4 vCPUs (Intel Xeon)."]}}